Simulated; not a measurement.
{"formula": "Gd2Ti2O7", "space_group": "C2/m", "property": "band gap and magnetic moments under pressure", "method": {"name": "r²SCAN, from cells of slightly less and more volume with the shape and atoms relaxed, at 0 K", "program": "dft", "known_error": "In our tests of r²SCAN on nine mostly stiff crystals without moments, the gap's dE/d ln V was on average 1.0 eV from the measured one and its dE/dP 7 meV per GPa, though a soft crystal's error per GPa can be many times that, and those tests say nothing of a magnet's slopes."}, "notes": ["The remaining notes are on the crystal's structure and ground state.", "In a wide-gap oxide of Ti, V, Nb, Ta, Mo or W, the gap in r²SCAN is typically 0 to 15% below the measured edge of absorption, by our tests.", "r²SCAN can choose the wrong magnetic order, or give one to a crystal that really has none."], "caution": "Some of these results are doubtful; see the notes after them.", "structure": {"cell": {"a": 6.938, "b": 9.421, "c": 5.216, "beta": 101.39}, "sites": [["Gd", "4g", 0, 0.3078, 0], ["Ti", "4i", 0.2406, 0, 0.4067], ["O", "2c", 0, 0, 0.5], ["O", "4i", 0.4159, 0, 0.7219], ["O", "8j", 0.2366, 0.1607, 0.2117]], "relaxed_in": "r²SCAN", "starting_structure": "a calculated one from the Alexandria database"}, "values": {"gap_slope_with_pressure_meV_per_GPa": null, "gap_slope_with_log_volume_eV": null, "least_direct_gap_slope_with_log_volume_eV": -0.77, "log_moment_slope_with_log_volume": 0.02, "hydrostatic_bulk_modulus_GPa": 115}, "measured": ["Measured on Gd2Ti2O7 (Fd-3m): bulk modulus 176 GPa (high-pressure X-ray diffraction)."], "ground_state": {"method": "r²SCAN", "program": "dft", "energy_above_hull_meV_per_atom": 44, "band_gap_eV": 4.34, "magnetic_order": "antiferromagnetic"}, "notes_on_the_results": {"notes": ["With 2% less and more volume (steps of 0.02 in ln V), and the shape and atoms relaxed, in the same magnetic order, the pressure changes by +2.31 and −2.30 GPa, which is a bulk modulus of 115 GPa. Each 1% of volume changes a by 0.15%, b by 0.58% and c by 0.34%, and the angles too.", "The r²SCAN gap changes by +47 meV when squeezed and by −57 meV when stretched. Those make no single slope, as the bottom of the conduction bands moves to another k-point when squeezed. The squeezed side alone gives a dE/d ln V of −2.35 eV and the stretched side −2.85, and neither counts as a result.", "The least direct gap changes by +13 meV when squeezed and by −18 meV when stretched, so its dE/d ln V is −0.77 eV and its dE/dP is 6.7 meV per GPa.", "The integral of the spin density's size, which is 1.28 μB per atom, changes by −0.03% when squeezed and by +0.03% when stretched, so d ln m/d ln V is 0.02.", "A slope of under 1 eV in the volume is within the method's error, so even its sign is unsure.", "The remaining notes are on the crystal's structure and ground state.", "The crystal lies 44 meV per atom above another structure of this formula, one from the Materials Project in space group Fd-3m."]}, "run_times": {"this_property": ["r²SCAN relaxation in a fixed cell, 9 runs (11 atoms, 240 k-points, spin-polarised): from 35 s (2 steps) to 65 s (5 steps) on 16 vCPUs (AMD EPYC), summing to 7.2 min.", "r²SCAN single point with band energies, 3 runs (11 atoms, 240 k-points, spin-polarised): from 23 s to 31 s (both of those: bands at 67 k-points) on 16 vCPUs (AMD EPYC), summing to 79 s.", "Together these used 2.3 vCPU-hours."]}}